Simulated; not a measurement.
{"formula": "LiMg2RuH7", "space_group": "P6_3/mmc", "property": "point defect", "of": {"defect": "Mg vacancy"}, "method": {"name": "r²SCAN supercell at one k-point, searched from several starting structures in PBEsol, corrected for its size, and set against HSE06's band edges", "program": "VASP 6.6.1, with our DFT code for the band edges and the permittivity, and pydefect 0.10.1 for the correction"}, "notes": ["Charges from +2 to −2 were calculated, in a supercell of 88 atoms whose images lie 9.4 Å apart. There, at one mean-value k-point, away from Γ, VASP relaxed 26 defect structures with PBEsol, and then, with r²SCAN, the best at each charge that the defect held. A relaxation stops, often at its first step in the second functional, once it is predicted to gain under 4 meV more in the first or 8 meV in the second, and that gain is counted. One that runs out of steps may have up to 50 meV left. The size correction (after Kumagai and Oba) uses a static permittivity of 6 to 22 by axis.", "The remaining notes are on the crystal's structure and ground state.", "The gap in r²SCAN is typically 20 to 30% too narrow, by our tests."], "caution": "Some of these results are doubtful; see the notes after them.", "values": {"host_band_gap_eV": 4.54, "stable_charges": [0, -2], "further_charges_may_be_stable": true, "transition_levels": [{"charges": "0/-2", "above_valence_band_eV": 2.87, "below_conduction_band_eV": 1.67}], "formation_energy_with_fermi_level_at_valence_band_top_eV": {"0": 2.43, "-2": 8.17}, "formation_energy_with_fermi_level_in_mid_gap_eV": 2.43, "growth_for_these_energies": {"chemical_potentials_from_elements_at_0_K_eV": {"Mg": -0.12}, "in_equilibrium_with": ["solid LiH from the Materials Project", "solid Li₄RuH₆ from the Materials Project", "solid Mg₂RuH₄ from the Materials Project"]}, "opposite_growth": {"chemical_potentials_from_elements_at_0_K_eV": {"Mg": 0.0}, "in_equilibrium_with": ["elemental Mg", "solid LiH from the Materials Project", "solid Mg₂RuH₄ from the Materials Project"], "adds_to_formation_energy_eV": 0.12}}, "structure": {"cell": {"a": 4.676, "c": 10.605}, "sites": [["Li", "2b", 0, 0, 0.25], ["Mg", "4f", "1/3", "2/3", 0.0755], ["Ru", "2a", 0, 0, 0], ["H", "2c", "1/3", "2/3", 0.25], ["H", "12k", 0.1658, 0.3316, 0.5951]], "relaxed_in": "r²SCAN", "starting_structure": "a measured one, of the deuterated compound, from the Crystallography Open Database"}, "ground_state": {"method": "r²SCAN", "program": "our DFT code", "energy_above_hull_meV_per_atom": 0, "magnetic_order": "none"}, "notes_on_the_results": {"notes": ["Aligned by the mean electrostatic potential, HSE06's valence-band top lies 0.70 eV below r²SCAN's, and its conduction-band bottom 0.34 eV above r²SCAN's, whose gap is 3.51 eV with the supercell's settings. Unless it is said below, a deep level stays put while those edges move, so its depth changes by that edge's shift.", "The level (0/−2) takes more than one electron at once (negative U), and there the charge −1 lies 1.06 eV higher.", "At a charge of −2, its nearest H (at first 1.85 Å away) moves about 0.15 Å outwards. At a charge of 0, one H atom nearby moves 2.6 Å, into the empty site, and then has 1 Ru at 1.61 Å and 2 H at 1.71 to 1.79 Å. At a charge of +2, one H atom nearby moves 2.3 Å, into the empty site, and then has 1 Ru at 1.62 Å and 2 H at 1.76 Å, while one other H atom moves 2.1 Å.", "By these energies the crystal can't form from H₂ at 1000 K and 1 bar (−0.71 eV for H), so the growth that needs the least of that gas is taken, whether or not it is the best.", "The following capture's numbers are only for information, and aren't settled, since the energy of one of its two charges isn't. At a charge of +2 the defect can capture an electron from the conduction-band bottom, which frees 2.69 eV. The atoms then rearrange, by 5.8 amu^½ Å in mass-weighted distance, and give 1.30 eV to phonons, so the emission peaks at 1.39 eV. Of that relaxation, 0.43 eV is the correction for the cell's size, mostly for the ions' polarisation beyond it. The motion and its forces are only those within the cell. An atom moves by 1.5 Å or more, so that distance is too long if a like site lies nearer. By the forces that set off that motion, the phonons' mean energy is 86 meV, and so the Huang–Rhys factor is 15. That makes the band 0.79 eV wide at half its height in the cold, and 0.82 eV at 300 K. The two states' parabolas cross 0.37 eV up, which is the classical barrier to capture without light. Any error in HSE06's gap passes into these energies. This capture is at the level (+2/+1), 1.86 eV above the valence-band top and 2.69 eV below the conduction-band bottom. That isn't among the levels above, since the state at a charge of +1 misses being stable by 0.24 eV where it comes nearest. In that state, with one unpaired electron and 60% of the atoms' spin on one Ru, one H atom nearby moves 2.6 Å, into the empty site, and then has 1 Ru at 1.61 Å and 2 H at 1.71 to 1.77 Å.", "At a charge of +2 at least one starting structure didn't settle, or rearranged the whole cell, and is left out. At a charge of 0 or above, the vacancy's holes can bond the anions around it in many ways. So further starting structures brought those anions together, or moved one towards the empty site. The most promising new structures, if any, were also relaxed in r²SCAN, and count where it finds them clearly lower. A still lower one isn't ruled out.", "At a charge of +2, but for the move of the valence-band top to HSE06's, holes are bound hardly more deeply than in the perfect crystal, if at all, and may lie on the host. So that charge isn't counted. With the Fermi level at the valence-band top, Ru on Mg's site and a distant vacancy of Ru together cost 2.9 eV less, so there this vacancy may turn into such a pair. With the Fermi level at the valence-band top, Li on Mg's site and a distant vacancy of Li together cost 7.7 eV less, so there this vacancy may turn into such a pair. Whether a charge more positive than 0 is stable isn't known, since that turns on an energy that this method can't give.", "These numbers aren't settled, and are only for information. With the Fermi level at the valence-band top, the formation energy came out at −0.81 eV at a charge of +2 and 1.05 eV at +1. Counted from the valence-band top, the runs put the level (+2/0) at 1.62 eV.", "With the Fermi level at the valence-band top, the formation energy is 6.37 eV at a charge of −1. By these runs that charge is never stable.", "With the Fermi level less than 0.46 eV below the conduction-band bottom its energy is below zero, so it would form until it had pushed the Fermi level back.", "At a charge of 0 and +2 it has in effect become H on Mg's site beside a vacancy of H. No barrier to that change was calculated, so a plain vacancy may persist, with other levels. Only the nearest neighbours are listed, so longer bonds may be left out. In such a compound of Ru, HSE06's gap may be too wide as well as too narrow, and the levels' depths err with it. The edges' error also passes into the formation energies of charged states, and of those with a shallow or localised carrier."], "on_the_method": {"known_error": "This sort of defect wasn't checked systematically, but donors' levels deeper than 0.1 eV were 0.4 eV from measured ones on average, and anion vacancies' 0.6 eV; formation energies were 0.5 eV off for Schottky and Frenkel pairs, nearly all in halides, and a like calculation of neutral oxygen vacancies was 0.8 eV off."}}, "run_times": {"this_property": ["Our DFT code, r²SCAN single point (22 atoms, 75 k-points): 7 s on 4 vCPUs (Intel Xeon).", "Our DFT code, HSE06 single point with band energies (22 atoms, 32 k-points, bands at 1 k-point): 15 s on 16 vCPUs (Intel Xeon).", "Our DFT code, r²SCAN single point with band energies (22 atoms, 108 k-points, bands at 4 k-points): 9 s on 4 vCPUs (Intel Xeon).", "Our DFT code, r²SCAN DFPT Γ-point phonons, permittivity and Born charges with their ground state (22 atoms, 75 k-points, further k-points of its own for the field's response): 27 s on 16 vCPUs (AMD EPYC).", "pydefect, finite-size charge corrections, 27 runs: 2 to 4 s each on 4 vCPUs, summing to 74 s.", "Its runs, timed or not, include those on the perfect crystal, and any on an element, but not those behind its hull of competing phases."]}}